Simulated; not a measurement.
{"formula": "CrRh3", "space_group": "Pmmn", "property": "relaxed structure and formation energy", "method": {"name": "r²SCAN", "program": "dft", "known_error": "On magnetic metals in our tests, it missed measured formation enthalpies by 0.08 eV per atom and volumes by 2% on average. Its competing phases and elements may have used any of our builds. Put on one zero, their energies agreed within 0.13 meV per atom in nine of ten, but about one magnetic run in fifty ended in another state."}, "notes": ["A learned potential took the relaxation's first steps, and DFT finished it. No distortion of lower symmetry was looked for, except any that an order of spins or orbitals brings, so the crystal may be unstable against one.", "The hull is built from a list of measured and predicted phases of these elements, in the same method. Most of those were relaxed by a learned potential and then loosely by DFT, which in a few left the potential's cell as it was.", "In our tests the cohesive energies of 22 transition metals missed by 0.4 eV per atom on average, and a compound carries its elements' errors in proportion.", "The states at the Fermi level are averaged over about 0.1 eV.", "A label such as Rh1 counts that element's sites, in the structure's order.", "The formation energy is relative to antiferromagnetic bcc Cr and fcc Rh.", "r²SCAN puts the magnetic metals Cr, Fe and Co too low in energy beside many of their compounds, so one that has been made can seem unstable, most of all where that element is among its competing phases. In our tests, the formation energies of CoSb, Co₂P, Zr₂Co, HfCo₂, FeGe, FeSi and Cr₃Si lay about 0.1 to 0.2 eV per atom above measured ones, but those of Pt's alloys with Cr or Fe (CrPt₃, FePt, FePt₃ and Fe₃Pt) lay about as far below.", "r²SCAN can give a metal moments that are too large, or that the real one lacks, and can choose the wrong order."], "values": {"formation_energy_eV_per_atom": -0.108, "energy_above_hull_meV_per_atom": 46, "cohesive_energy_eV_per_atom": 5.06, "band_gap_eV": 0.0, "states_at_fermi_level_per_eV_per_atom": 1.1, "unenhanced_sommerfeld_coefficient_mJ_per_K2_per_mol_of_atoms": 2.59, "density_g_per_cm3": 11.06, "volume_Å3_per_atom": 13.54, "magnetic_order": "antiferromagnetic", "kind_of_order_is_decided_in_this_method": true, "net_moment_μB_per_formula_unit": 0.0, "dimensions_of_bonding": 3, "is_polar": false, "nearest_neighbours_Å": {"Cr–Rh": 2.65, "Rh–Rh": 2.65}, "neighbours": {"Cr": "12 Rh at 2.65 to 2.70 Å [anticuboctahedron]", "Rh1": "8 Rh (4 at 2.65, 2 at 2.70 and 2 at 2.72 Å) and 4 Cr (2 at 2.66 and 2 at 2.70 Å) [anticuboctahedron]", "Rh2": "8 Rh at 2.65 to 2.72 Å and 4 Cr (2 at 2.65, 1 at 2.69 and 1 at 2.70 Å) [anticuboctahedron]"}, "shortest_distances_of_other_pairs_Å": {"Cr–Cr": 3.8}, "lowest_mixture_of_other_formulas": [{"formula": "Cr3Rh7", "space_group": "C2/m", "share_of_atoms": 0.625, "formation_energy_eV_per_atom": -0.143, "structure_is_from": "Alexandria"}, {"formula": "CrRh5", "space_group": "Cmmm", "share_of_atoms": 0.375, "formation_energy_eV_per_atom": -0.102, "structure_is_from": "Alexandria"}], "energy_above_that_mixture_meV_per_atom": 19}, "structure": {"origin_choice": 2, "cell": {"a": 4.292, "b": 5.392, "c": 4.682}, "sites": [["Cr", "2a", 0.25, 0.25, 0.1699], ["Rh", "2b", 0.25, 0.75, 0.165], ["Rh", "4e", 0.25, 0.0024, 0.6682]], "relaxed_in": "r²SCAN", "before_relaxation": {"source": "a calculated one from the Alexandria database", "space_group": "Pmmn", "origin_choice": 2, "cell": {"a": 4.266, "b": 5.414, "c": 4.698}, "sites": [["Cr", "2a", 0.25, 0.25, 0.1703], ["Rh", "2b", 0.25, 0.75, 0.1582], ["Rh", "4e", 0.25, 0.0017, 0.6704]]}}, "notes_on_the_results": {"notes": ["The crystal lies 46 meV per atom above another structure of this formula, one from the Materials Project in space group Pm-3m. That structure has a formation energy of −0.155 eV per atom and 13.6 Å³ per atom, and is listed with 4 atoms in its primitive cell. On its own mesh of k-points, that structure's gap is zero in r²SCAN. The Materials Project or the COD lists a sample in that space group."]}, "run_times": {"relaxation_and_ground_state": ["The learned potential PET-OMat, first guess at the structure, which DFT may not use (8 atoms): 10 s on 4 vCPUs (AMD EPYC).", "r²SCAN single point, 2 runs (8 atoms, spin-polarised): 36 s (96 k-points) and 98 s (420 k-points, light settings) on 4 vCPUs (Intel Xeon).", "r²SCAN relaxation, 6 runs (spin-polarised): from 16 s (8 atoms, 360 k-points, 6 steps) to 43 s (16 atoms, 392 k-points, 4 steps) on 16 vCPUs (Intel Xeon), summing to 2.9 min.", "r²SCAN single point, 6 runs (8 atoms, light settings): from 20 s (420 k-points) to 51 s (420 k-points, spin-polarised) on 4 vCPUs (Intel Xeon), summing to 3.6 min.", "r²SCAN single point, 10 runs (spin-polarised): from 16 s to 32 s (both of those: 16 atoms, 210 k-points, light settings) on 16 vCPUs (Intel Xeon), summing to 3.8 min.", "r²SCAN single point with band energies (16 atoms, 392 k-points, bands at 195 k-points, spin-polarised): 59 s on 16 vCPUs (Intel Xeon).", "Together these used 2.4 vCPU-hours."]}}